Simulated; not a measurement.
{"formula": "Ti6IrBi2", "space_group": "P-62m", "property": "Bader charges", "method": {"name": "r²SCAN, with Bader's analysis of the density", "program": "our DFT code", "known_error": "In our tests on over 100 crystals, our DFT code's and VASP's mean charges of an element differed by 0.01 e in the median, and by about 0.3 e at most, in perchlorates, where our DFT code's match a calculation with all the electrons."}, "notes": ["Sites are numbered by element in the order of the structure's list, and are given only where an element's atoms differ by 0.05 e or more.", "A Bader charge is not an oxidation state: in a salt it's usually smaller, and in an alloy it also counts how the atoms share the space.", "Our own script averages the atoms' charges, and gives any maximum of the density on a bond between two like atoms of a non-metal or metalloid to those atoms.", "Electrons between the atoms, as in an electride, count as an atom's unless the density has a maximum there.", "The values leave out spin–orbit coupling."], "caution": "The crystal's structure or ground state is in some doubt; see the notes after the results.", "values": {"mean_charges_e": {"Ti": 1.07, "Ir": -2.97, "Bi": -1.71}, "charges_of_unlike_sites_e": {"Ti1": 1.0, "Ti2": 1.13}, "mean_basin_volumes_Å3": {"Ti": 13.1, "Ir": 29.0, "Bi": 31.8}}, "structure": {"cell": {"a": 7.479, "c": 3.53}, "sites": [["Ti", "3f", 0.3856, 0, 0], ["Ti", "3g", 0.7569, 0, 0.5], ["Ir", "1a", 0, 0, 0], ["Bi", "2d", "1/3", "2/3", 0.5]], "relaxed_in": "r²SCAN", "starting_structure": "a calculated one from the Open Quantum Materials Database"}, "ground_state": {"method": "r²SCAN", "program": "our DFT code", "energy_above_hull_meV_per_atom": 63, "magnetic_order": "antiferromagnetic"}, "notes_on_the_results": {"notes": ["The remaining notes are on the crystal's structure and ground state.", "Only some starts reach its moments, and DFT often gives such a metal moments that the real one lacks, so this one's may not be real.", "In its magnetic order, a distortion shifts atoms by up to 0.02 Å, which is averaged out in the structure that is given."]}, "run_times": {"this_property": ["Our DFT code, r²SCAN single point with Bader charges (18 atoms, 512 k-points, spin-polarised): 6.4 min on 16 vCPUs (AMD EPYC)."]}}